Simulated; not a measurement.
{"formula": "Pr3Os2O10", "space_group": "C2/m", "property": "band gap", "method": {"name": "HSE06, without phonons or spin–orbit coupling", "program": "our DFT code", "known_error": "In our tests HSE06 left no gap in two magnets that are measured to have one of about 1 eV or more."}, "notes": ["The calculation keeps the crystal's symmetry, so it could miss a gap that needs orbitals or charges to order, or atoms to pair.", "Spin–orbit coupling, which is left out, can open a gap in a partly filled 4d or 5d shell.", "An atomic sphere holds only a third to three quarters of a 4d or 5d ion's spin.", "The remaining notes are on the crystal's structure and ground state.", "Pr is calculated as trivalent, with its 4f electrons held in the core, so their moment and levels are left out. Its PAW file is pslibrary's, regenerated with an added f projector that was set by agreement with VASP.", "Without a U, r²SCAN can turn an insulating oxide or halide with moments into a metal.", "The ground state's values with spin–orbit coupling are our DFT code's without it, plus the changes that VASP finds in r²SCAN, since our DFT code can't add it with our PAW files that hold 4f electrons in the core.", "The magnetic orders were compared without spin–orbit coupling, which is strong on Os, and can change which is lowest.", "r²SCAN can give a metal moments that are too large, or that the real one lacks, and can choose the wrong order."], "values": {"band_gap_eV": 0.0, "sizes_of_the_largest_moments_within_atomic_spheres_μB": {"Os": 0.69}}, "structure": {"cell": {"a": 7.84, "b": 7.889, "c": 6.958, "beta": 115.61}, "sites": [["Pr", "2a", 0, 0, 0], ["Pr", "4h", 0, 0.2561, 0.5], ["Os", "4i", 0.3673, 0, 0.8228], ["O", "4i", 0.0957, 0, 0.7164], ["O", "4i", 0.3262, 0, 0.5263], ["O", "4i", 0.3548, 0, 0.1008], ["O", "8j", 0.1395, 0.2609, 0.2136]], "relaxed_in": "r²SCAN", "starting_structure": "a guess, made by putting other elements into another crystal's structure, and relaxing or resizing it with learned potentials"}, "ground_state": {"method": "r²SCAN", "program": "our DFT code", "energy_above_hull_meV_per_atom": 0, "band_gap_eV": 0.0, "band_gap_with_spin_orbit_eV": 0.0, "magnetic_order_without_4f_moments": "antiferromagnetic"}, "notes_on_the_results": {"notes": ["The bands touch, cross or nearly do, so any gap is under 0.05 eV.", "The band edges aren't followed once the gap has closed, so how far the bands overlap or have crossed is unknown."]}, "run_times": {"this_property": ["Our DFT code, HSE06 single point with band energies, 2 runs (30 atoms, 48 k-points, bands at 13 k-points, spin-polarised): 21 to 23 min each on 32 vCPUs (Intel Xeon).", "Our DFT code, PBEsol+U single point, 4 runs (30 atoms, 9 k-points, spin-polarised): 24 to 63 s each on 4 vCPUs (Intel Xeon), summing to 2.8 min.", "Our DFT code, PBEsol+U search for the lowest filling of the orbitals (30 atoms, 9 k-points, spin-polarised, light settings): 2.3 min on 4 vCPUs (Intel Xeon).", "Together these used 24 vCPU-hours."]}}